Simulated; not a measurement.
{"formula": "SrBiCuS3", "space_group": "Pnma", "property": "effective masses", "method": {"name": "r²SCAN without spin–orbit coupling or phonons, as the bare bands' conductivity masses, averaged over each edge's carriers at 300 K", "program": "The DFT code and BoltzTraP2 26.3.1", "known_error": "Without spin–orbit coupling, masses in compounds of Tl, Pb, Bi, Po or At can be far off, and in our tests on two lead chalcogenides were about four times the measured ones or more."}, "notes": ["A carrier's mass is the harmonic mean over directions.", "The distance to the next band is the least at one k-point, among the states within 0.1 eV of the edge.", "Spin–orbit coupling on its heavy atoms can change the masses markedly.", "The remaining notes are on the crystal's structure and ground state.", "r²SCAN puts Cu's and Ag's filled d levels too high, so such a compound's gap is typically 0.6 to 1.1 eV too narrow, and can close.", "With spin–orbit coupling a gap in r²SCAN is usually too narrow, so it needn't be nearer the real one than the gap without."], "values": {"electron_mass_mₑ": 0.88, "electron_masses_by_direction_mₑ": {"along b": 0.5, "along a": 0.9, "along c": 3.3}, "electron_density_of_states_mass_mₑ": 1.5, "effective_density_of_conduction_states_at_300_K_per_cm3": 4.6e+19, "conduction_bottom_at": "Γ", "distance_to_the_next_conduction_band_eV": 0.0, "hole_mass_mₑ": 1.8, "hole_masses_by_direction_mₑ": {"along b": 1.0, "along a": 2.2, "along c": 4.1}, "hole_density_of_states_mass_mₑ": 2.0, "effective_density_of_valence_states_at_300_K_per_cm3": 7e+19, "valence_top_at": "Γ", "distance_to_the_next_valence_band_eV": 0.0}, "structure": {"cell": {"a": 11.722, "b": 4.022, "c": 11.429}, "sites": [["Sr", "4c", 0.1771, 0.25, 0.0048], ["Bi", "4c", 0.4824, 0.25, 0.8135], ["Cu", "4c", 0.2676, 0.25, 0.2831], ["S", "4c", 0.1261, 0.25, 0.443], ["S", "4c", 0.2869, 0.25, 0.6989], ["S", "4c", 0.4515, 0.25, 0.354]], "relaxed_in": "r²SCAN", "starting_structure": "a guess, made by putting other elements into another crystal's structure, and relaxing or resizing it with learned potentials"}, "ground_state": {"method": "r²SCAN", "program": "dft", "energy_above_hull_meV_per_atom": 0, "magnetic_order": "none"}, "run_times": {"this_property": ["r²SCAN single point with band energies, 6 runs (24 atoms, 20 k-points): from 22 s (bands at 28 k-points) to 53 s (bands at 320 k-points) on 16 vCPUs (AMD EPYC), summing to 4.2 min.", "r²SCAN single point with band energies (24 atoms, 20 k-points, bands at 1 k-point): 23 s on 4 vCPUs (AMD EPYC).", "BoltzTraP2, band interpolation and Boltzmann transport (24 atoms, 12 bands, 532 irreducible k-points): 14 s on 4 vCPUs (AMD EPYC).", "Together these used 69 vCPU-minutes."]}}